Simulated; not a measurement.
{"material": "amorphous SiO₂/largely crystalline HfO₂ with an oxide layer of Po, at 3.6×10¹⁴ cations/cm²", "family": "thinner and thicker dipole layers between amorphous silica and largely crystalline hafnia", "design": {"dopant": "Po", "codopant": null, "share": 50, "cations": 4}, "added_cations_1e14_per_cm2": {"Po": 3.63}, "method": "Learned potentials made this structure. NEP89 quenched the two films, and PET-MAD relaxed them, and then, with every mass set to 25 u, melted the middle of the stack at 5000 K, held it at 3200 K for 4.5 ps, cooled it to 1400 K in 9 ps and then to 100 K, and relaxed it. r²SCAN at 500 eV (PAW, Γ point, dipole correction) then relaxed it for up to 12 steps, towards 0.12 eV/Å. Atoms tagged 0 stayed where the potentials put them, and those tagged 2 moved as one body. The undoped stacks' and crystalline oxides' values were calculated beforehand in the DFT code, with the same PAW files. A threshold shift is the vacuum step of a blank, which is the same stack with a layer of HfO₂, less this stack's. The blank's layer has as many cations as this one. What HSE06 adds to the blank is taken from a blank with eight. No cell was tested for whether bonds still join the silica to the hafnia.", "check_against_measurements": "At this dose the method failed its check. With La, Al and Y, mean shifts from the blank were 0.165 V off, where predicting no shift gives 0.166, though the three came out in the measured order. From the stack with no layer, which wasn't the check's zero, they were 0.05 V off. The measured values were interpolated or scaled from other doses, and the other elements and quantities are unchecked at this one. No measured shift was compared for Po.", "limits": "There is no silicon channel, gate metal or fixed charge, and the layer was put at the interface by hand. The potentials have no explicit long-range electrostatics. PET-MAD's energies favour large dipoles more than r²SCAN's do, so it probably exaggerates differences between layers. The slab's free faces can set its gap. The melt's height is fixed by an assumed volume for each oxide, which the added thickness mostly repeats.", "note": "This is one small glass. Its step scatters from glass to glass by 0.6 to 1.2 V, depending on the layer, so only the mean of many is a prediction. A state's shares are as the DFT code divides it among the atoms, and another division would give other shares.", "zero_of_the_shifts": "The blank only adds HfO₂ to HfO₂, which should shift nothing, yet its vacuum step lies 0.21 ± 0.05 V from that of the stack with no layer, for an unknown cause. So the zero of these shifts is unsure by about that much, and those from the blank were mostly more negative than the measured ones.", "threshold_shift_of_all_cells_V": {"mean": -0.795, "standard_error": 0.072, "cells": 125, "mean_from_the_stack_with_no_layer": -0.567}, "r2SCAN": {"vacuum_step_hafnia_less_silica_eV": -0.582, "slab_gap_eV": 2.816, "highest_filled_state_shares": {"O": 0.95, "Si": 0.0, "Hf": 0.05, "Po": 0.0}, "lowest_empty_state_shares": {"O": 0.48, "Si": 0.03, "Hf": 0.05, "Po": 0.44}, "threshold_shift_V": -0.096, "largest_force_left_eV_per_angstrom": 0.566, "dopants": {"Po": {"effective_coordination_number": 3.89, "oxygen_bond_angstrom": 2.108, "share_of_its_oxygens_on_Si": 0.36, "share_of_its_oxygens_on_Hf": 0.57}}, "Si_O_Si_bridges": 43, "oxygens_on_one_Si": 10, "O_O_bonds": 0}, "structure_from_the_learned_potentials": {"cell_angstrom": [10.5, 10.5, 28.0], "elements": "O Si O Si O O O O O O Si O Si O O O O Si O Si O O O Si O O Si O O O O Si Si Si O O Si O Si O O O O O O O Si Si Si O Si O Si Si O Si O O O O Si O Si Si O O O O O O Si O O Hf O O O O O O O Hf O O Hf O O Hf Hf Hf Hf O O O O O Hf O O O O O Hf O Hf Hf Hf O Hf O Hf Hf O O O Hf O Hf Hf O O O O Hf O O O O O O Hf O O Hf O O Hf O O Hf Hf O O O Po O O O O Po Po O Po O O O", "tags": "100011000101101101011011100110011111000111001110001001111000010000000100112112122211122211122211212112212121122112112112212212222112221121122211111111111111", "positions_angstrom": [[0.819, 3.282, 10.231], [8.499, 0.38, 6.399], [6.005, 5.307, 7.992], [9.253, 5.872, 6.934], [8.554, 7.693, 15.871], [7.143, 3.717, 9.559], [2.183, 1.842, 8.18], [8.112, 10.235, 7.842], [0.698, 2.908, 6.26], [6.359, 9.106, 9.533], [9.8, 2.844, 7.107], [9.411, 5.167, 10.184], [0.987, 1.905, 9.345], [5.594, 0.103, 7.373], [3.507, 3.039, 12.27], [10.422, 0.196, 12.928], [1.512, 9.627, 7.849], [6.73, 8.384, 10.956], [10.091, 1.973, 8.443], [9.324, 6.741, 9.836], [4.518, 3.935, 9.924], [7.318, 10.379, 5.387], [6.8, 1.093, 9.672], [4.746, 3.729, 11.535], [7.176, 9.438, 12.15], [7.854, 5.862, 6.102], [1.434, 7.113, 6.085], [2.421, 0.827, 12.928], [2.725, 8.44, 9.791], [1.994, 0.681, 5.82], [9.397, 4.352, 7.473], [1.759, 7.794, 10.923], [1.261, 0.121, 12.023], [3.058, 2.187, 13.599], [10.006, 4.099, 12.491], [3.816, 7.122, 13.679], [5.011, 2.874, 6.184], [5.503, 6.865, 5.884], [4.252, 7.87, 5.892], [8.06, 7.44, 10.636], [2.743, 6.617, 11.456], [1.145, 0.726, 10.487], [9.069, 6.907, 8.198], [4.816, 9.271, 5.176], [0.272, 7.36, 10.377], [6.111, 2.773, 11.65], [7.265, 2.402, 10.482], [2.5, 8.381, 8.24], [2.096, 2.129, 6.576], [8.59, 2.023, 6.377], [4.23, 6.68, 12.194], [5.71, 4.23, 5.603], [5.738, 3.947, 8.868], [9.927, 3.806, 10.908], [8.827, 2.561, 10.858], [7.357, 6.598, 15.478], [1.973, 2.991, 14.533], [1.685, 7.072, 7.705], [0.053, 6.23, 5.966], [9.991, 10.393, 6.093], [1.025, 9.971, 6.319], [8.037, 1.575, 13.063], [6.66, 10.376, 8.555], [6.28, 5.552, 6.391], [3.852, 8.416, 7.359], [5.303, 1.534, 5.302], [3.381, 3.003, 6.15], [5.571, 2.79, 7.729], [1.128, 8.597, 5.49], [4.408, 1.78, 14.426], [5.718, 0.02, 5.75], [2.946, 6.941, 5.399], [1.385, 2.51, 18.96], [8.153, 9.363, 17.396], [6.432, 9.204, 21.004], [5.375, 7.616, 11.459], [2.31, 7.804, 18.149], [6.429, 3.958, 21.005], [8.146, 5.316, 19.136], [8.182, 3.632, 22.816], [8.181, 8.883, 22.817], [4.679, 5.072, 21.299], [3.726, 2.608, 17.301], [1.137, 10.397, 19.19], [10.239, 1.537, 18.654], [9.93, 9.206, 21.001], [1.188, 1.189, 22.764], [8.18, 10.32, 21.291], [0.868, 4.226, 15.8], [2.896, 1.303, 18.488], [8.36, 3.641, 16.93], [9.933, 1.231, 20.81], [4.682, 1.189, 22.763], [2.928, 3.959, 21.006], [9.903, 5.122, 17.071], [0.589, 8.985, 15.38], [4.682, 10.319, 21.292], [4.726, 0.477, 19.099], [1.178, 3.629, 22.824], [8.134, 6.03, 14.142], [4.649, 6.746, 17.394], [6.431, 6.482, 20.814], [2.93, 7.735, 22.395], [8.48, 2.498, 18.612], [2.93, 2.482, 22.391], [5.12, 2.922, 15.963], [9.931, 2.485, 22.392], [7.201, 5.495, 16.68], [1.131, 9.198, 17.564], [1.176, 8.882, 22.818], [1.18, 5.07, 21.298], [9.903, 6.256, 18.697], [2.487, 5.332, 16.578], [2.933, 1.236, 20.804], [6.767, 0.243, 16.947], [2.972, 6.005, 18.494], [4.676, 3.63, 22.819], [6.328, 6.198, 18.554], [4.16, 6.36, 15.485], [9.934, 3.954, 21.005], [8.173, 1.192, 22.761], [1.14, 5.389, 19.18], [1.187, 6.442, 22.768], [1.179, 10.322, 21.29], [9.918, 8.132, 18.098], [2.935, 6.485, 20.811], [2.929, 9.21, 21.009], [9.93, 6.481, 20.814], [8.182, 6.441, 22.769], [10.371, 2.628, 16.805], [6.57, 1.301, 18.651], [6.429, 1.232, 20.805], [4.682, 8.879, 22.817], [6.431, 7.733, 22.396], [5.984, 7.311, 15.174], [8.158, 10.455, 19.145], [9.931, 7.738, 22.393], [4.837, 4.628, 15.103], [4.681, 5.169, 19.255], [6.428, 2.484, 22.389], [8.182, 5.071, 21.296], [4.681, 6.439, 22.773], [9.909, 0.072, 17.136], [8.616, 10.088, 14.93], [9.939, 7.511, 14.243], [9.452, 3.737, 14.97], [7.168, 2.899, 15.306], [4.946, 5.206, 12.157], [6.342, 3.046, 17.633], [8.118, 3.764, 13.508], [6.947, 0.155, 13.857], [7.089, 7.944, 18.246], [0.055, 0.557, 15.062], [2.16, 0.276, 16.862], [1.562, 9.003, 11.981], [0.641, 6.068, 14.771]]}, "structure_after_r2SCAN": {"cell_angstrom": [10.5, 10.5, 28.0], "elements": "O Si O Si O O O O O O Si O Si O O O O Si O Si O O O Si O O Si O O O O Si Si Si O O Si O Si O O O O O O O Si Si Si O Si O Si Si O Si O O O O Si O Si Si O O O O O O Si O O Hf O O O O O O O Hf O O Hf O O Hf Hf Hf Hf O O O O O Hf O O O O O Hf O Hf Hf Hf O Hf O Hf Hf O O O Hf O Hf Hf O O O O Hf O O O O O O Hf O O Hf O O Hf O O Hf Hf O O O Po O O O O Po Po O Po O O O", "tags": "100011000101101101011011100110011111000111001110001001111000010000000100112112122211122211122211212112212121122112112112212212222112221121122211111111111111", "positions_angstrom": [[0.922, 3.345, 10.094], [8.499, 0.38, 6.399], [6.005, 5.307, 7.992], [9.253, 5.872, 6.934], [8.97, 7.15, 15.723], [7.17, 3.703, 9.508], [2.183, 1.842, 8.18], [8.112, 10.235, 7.842], [0.698, 2.908, 6.26], [6.365, 9.116, 9.549], [9.8, 2.844, 7.107], [9.454, 5.171, 10.173], [1.002, 1.914, 9.31], [5.594, 0.103, 7.373], [3.737, 2.913, 12.366], [10.858, 0.689, 13.058], [1.512, 9.627, 7.849], [6.746, 8.326, 10.945], [10.091, 1.973, 8.443], [9.338, 6.739, 9.822], [4.565, 3.875, 9.965], [7.318, 10.379, 5.387], [6.846, 1.105, 9.655], [4.872, 3.691, 11.57], [7.263, 9.222, 12.185], [7.854, 5.862, 6.102], [1.434, 7.113, 6.085], [2.87, 0.516, 12.573], [2.722, 8.44, 9.799], [1.994, 0.681, 5.82], [9.397, 4.352, 7.473], [1.74, 7.838, 10.939], [1.398, 0.187, 11.964], [3.468, 1.741, 13.474], [10.273, 4.018, 12.4], [4.025, 6.929, 13.824], [5.011, 2.874, 6.184], [5.503, 6.865, 5.884], [4.252, 7.87, 5.892], [8.04, 7.362, 10.57], [2.73, 6.747, 11.628], [1.155, 0.757, 10.44], [9.069, 6.907, 8.198], [4.816, 9.271, 5.176], [0.294, 7.329, 10.356], [6.278, 2.823, 11.671], [7.342, 2.407, 10.454], [2.5, 8.381, 8.24], [2.096, 2.129, 6.576], [8.59, 2.023, 6.377], [4.275, 6.673, 12.263], [5.71, 4.23, 5.603], [5.738, 3.947, 8.868], [10.056, 3.832, 10.819], [8.915, 2.622, 10.812], [7.81, 6.001, 15.346], [2.354, 2.288, 14.547], [1.685, 7.072, 7.705], [0.053, 6.23, 5.966], [9.991, 10.393, 6.093], [1.025, 9.971, 6.319], [8.192, 1.213, 12.697], [6.66, 10.376, 8.555], [6.28, 5.552, 6.391], [3.852, 8.416, 7.359], [5.303, 1.534, 5.302], [3.381, 3.003, 6.15], [5.571, 2.79, 7.729], [1.128, 8.597, 5.49], [4.824, 1.283, 14.243], [5.718, 0.02, 5.75], [2.946, 6.941, 5.399], [1.817, 1.752, 18.739], [8.666, 8.607, 17.366], [6.945, 8.425, 20.893], [5.365, 7.585, 11.444], [2.904, 7.122, 18.065], [6.942, 3.178, 20.894], [8.64, 4.54, 19.011], [8.695, 2.852, 22.705], [8.694, 8.103, 22.706], [5.192, 4.292, 21.188], [4.211, 1.893, 17.199], [1.648, 9.633, 19.076], [10.701, 0.722, 18.596], [10.443, 8.426, 20.889], [1.701, 0.41, 22.652], [8.693, 9.541, 21.179], [1.327, 3.662, 15.699], [3.388, 0.555, 18.376], [8.762, 2.921, 16.788], [10.446, 0.451, 20.698], [5.195, 0.41, 22.652], [3.441, 3.179, 20.895], [10.417, 4.237, 17.056], [1.158, 8.125, 15.34], [5.195, 9.54, 21.18], [5.239, -0.246, 18.953], [1.692, 2.85, 22.713], [8.543, 5.463, 14.001], [5.172, 6.023, 17.304], [6.944, 5.702, 20.703], [3.443, 6.956, 22.284], [8.986, 1.744, 18.411], [3.443, 1.703, 22.28], [5.542, 2.328, 15.848], [10.444, 1.705, 22.28], [7.731, 4.839, 16.516], [1.634, 8.411, 17.426], [1.689, 8.103, 22.707], [1.694, 4.29, 21.187], [10.414, 5.475, 18.625], [2.951, 4.688, 16.467], [3.446, 0.456, 20.692], [7.318, -0.485, 16.865], [3.483, 5.293, 18.413], [5.189, 2.85, 22.708], [6.839, 5.444, 18.461], [4.632, 5.829, 15.401], [10.447, 3.175, 20.894], [8.687, 0.413, 22.65], [1.668, 4.645, 19.073], [1.7, 5.662, 22.656], [1.692, 9.542, 21.179], [10.434, 7.325, 17.983], [3.448, 5.706, 20.7], [3.442, 8.43, 20.898], [10.443, 5.702, 20.703], [8.696, 5.662, 22.658], [10.831, 1.735, 16.485], [7.06, 0.587, 18.529], [6.942, 0.452, 20.694], [5.195, 8.099, 22.706], [6.945, 6.954, 22.284], [6.427, 6.706, 15.069], [8.677, 9.739, 19.064], [10.444, 6.958, 22.282], [5.283, 4.058, 15.008], [5.189, 4.414, 19.136], [6.942, 1.704, 22.278], [8.696, 4.292, 21.185], [5.194, 5.659, 22.662], [10.424, -0.708, 17.057], [9.292, 9.728, 14.673], [10.477, 6.943, 14.197], [9.826, 3.144, 14.881], [7.56, 2.075, 15.181], [4.943, 5.183, 12.146], [6.803, 2.395, 17.534], [8.552, 3.308, 13.389], [7.459, -0.123, 13.914], [7.572, 7.213, 18.203], [0.69, 0.102, 15.124], [2.697, -0.476, 16.761], [1.362, 9.049, 11.944], [1.05, 5.38, 14.674]]}, "run_times": ["melt and quench of 2 cells with the learned potential PET-MAD, 64 runs (156 atoms): 1,996 to 5,693 s each on 4 vCPUs (AMD EPYC, Intel Xeon).", "r²SCAN relaxation, 128 runs (156 atoms): 351 to 2,498 s each on 16 vCPUs (AMD EPYC, Intel Xeon).", "HSE06 single point, 4 runs (156 atoms): 860 to 1,402 s each on 16 vCPUs (AMD EPYC, Intel Xeon)."]}